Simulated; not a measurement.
{"formula": "La2O2(O2)", "space_group": "C2/m", "property": "point defect", "of": {"defect": "C on O's site", "site": ["O", "4i", 0.4271, 0, 0.5728]}, "method": {"name": "r²SCAN supercell at one k-point, searched from several starting structures in PBEsol, corrected for its size, and set against HSE06's band edges", "program": "VASP 6.6.1, with our DFT code for the band edges and the permittivity, and pydefect 0.10.1 for the correction", "known_error": "Twenty-four acceptors' levels were 0.26 eV from measured ones on average, and mostly too deep; formation energies were 0.5 eV off for Schottky and Frenkel pairs, nearly all in halides, and a like calculation of neutral oxygen vacancies was 0.8 eV off."}, "notes": ["The remaining notes are on the crystal's structure and ground state.", "The gap in r²SCAN is typically 20 to 30% too narrow, by our tests."], "caution": "Some of these results are doubtful; see the notes after them.", "structure": {"cell": {"a": 6.811, "b": 4.126, "c": 6.684, "beta": 97.84}, "sites": [["La", "4i", 0.2009, 0, 0.2312], ["O", "4i", 0.1533, 0, 0.8614], ["O", "4i", 0.4271, 0, 0.5728]], "relaxed_in": "r²SCAN", "starting_structure": "a calculated one from the Open Quantum Materials Database"}, "values": {"host_band_gap_eV": 5.28, "stable_charges": [2, 1, 0, -1, -2], "transition_levels": [{"charges": "+2/+1", "above_valence_band_eV": 1.63, "below_conduction_band_eV": 3.65}, {"charges": "+1/0", "above_valence_band_eV": 2.47, "below_conduction_band_eV": 2.8}, {"charges": "0/-1", "above_valence_band_eV": 3.57, "below_conduction_band_eV": 1.7}, {"charges": "-1/-2", "above_valence_band_eV": 4.2, "below_conduction_band_eV": 1.08}], "formation_energy_with_fermi_level_at_valence_band_top_eV": {"+2": 4.53, "+1": 6.16, "0": 8.63, "-1": 12.2, "-2": 16.4}, "formation_energy_with_fermi_level_in_mid_gap_eV": 8.63, "growth_for_these_energies": {"chemical_potentials_from_elements_at_0_K_eV": {"C": -5.11, "O": -0.43}, "in_equilibrium_with": ["solid La₂O₃ from the Materials Project", "solid La₂O₂(CO₃) from the Materials Project"]}, "unpaired_electrons": {"+2": 0, "+1": 1, "0": 2, "-1": 1, "-2": 0}, "capture_of_a_carrier": {"charge_before": 1, "captures": "electron", "zero_phonon_line_eV": 2.8, "relaxation_energy_eV": 0.95, "mean_phonon_energy_meV": 119, "huang_rhys_factor": null, "classical_barrier_to_nonradiative_capture_eV": 0.91, "emission_peak_if_radiative_eV": 1.86, "emission_width_at_300_K_eV": 0.8}}, "ground_state": {"method": "r²SCAN", "program": "our DFT code", "energy_above_hull_meV_per_atom": 0, "magnetic_order": "none"}, "notes_on_the_results": {"notes": ["Charges from +2 to −2 were calculated, in a supercell of 54 atoms whose images lie 9.8 Å apart. There, at one mean-value k-point, away from Γ, VASP relaxed 17 defect structures with PBEsol, and then, with r²SCAN, the best at each charge that the defect held. A relaxation stops, often at its first step in the second functional, once it is predicted to gain under 4 meV more in the first or 8 meV in the second, and that gain is counted. One that runs out of steps may have up to 50 meV left. The size correction (after Kumagai and Oba) uses a static permittivity of 14.8 to 16.6 by axis. Of two sites it is on the one that is lowest at a charge of −2, by 0.16 eV in PBEsol. Its other charges were started only there, and on another site its levels may differ.", "Aligned by the mean electrostatic potential, HSE06's valence-band top lies 0.82 eV below r²SCAN's, and its conduction-band bottom 0.51 eV above r²SCAN's, whose gap is 3.95 eV with the supercell's settings. Unless it is said below, a deep level stays put while those edges move, so its depth changes by that edge's shift.", "At a charge of −2, it has 1 O at 1.46 Å, where O had 1 O at 1.48 Å, and lies 0.5 Å off the site. At a charge of −1, with one unpaired electron and 73% of the atoms' spin on one C and one O, it has 1 O at 1.40 Å, where O had 1 O at 1.48 Å. At a charge of 0, with two unpaired electrons and 53% of the atoms' spin on one C, it has 1 O at 1.32 Å, where O had 1 O at 1.48 Å. At a charge of +1, with one unpaired electron and 76% of the atoms' spin on one C and one O, it has 1 O at 1.23 Å, where O had 1 O at 1.48 Å. At a charge of +2, it has 1 O at 1.16 Å, where O had 1 O at 1.48 Å, and lies 0.4 Å off the site.", "By these energies the crystal can't form from O₂ at 1000 K and 1 bar (−1.10 eV for O), so the growth that needs the least of that gas is taken, whether or not it is the best.", "At a charge of +1 the defect can capture an electron from the conduction-band bottom, which frees 2.80 eV. The atoms then move, by 2.3 amu^½ Å in mass-weighted distance, and give 0.95 eV to phonons, so the emission peaks at 1.86 eV. Of that relaxation, 0.37 eV is the correction for the cell's size, mostly for the ions' polarisation beyond it. The motion and its forces are only those within the cell. By the forces that set off that motion, the phonons' mean energy is 119 meV, and so the Huang–Rhys factor is 8.0. That makes the band 0.79 eV wide at half its height in the cold, and 0.80 eV at 300 K. The two states' parabolas cross 0.91 eV up, which is the classical barrier to capture without light. Any error in HSE06's gap passes into these energies. Stiff modes rule the phonons' mean energy, and far softer ones the atoms' motion, so that Huang–Rhys factor can't be trusted. The electron is taken from its band's edge, though by this method it first traps itself in this crystal, by 2.68 eV, which would lower the zero-phonon line by as much. In our tests in GaN, this method's emission peaks were 0.15 to 0.9 eV too low.", "Much of the conduction-band bottom lies on La, whose 4f levels r²SCAN misplaces, so the defect's levels are less sure than usual.", "By this method, the last electron at a charge of −1 and −2 is bound hardly more deeply, if at all, than one that traps itself in the perfect crystal, which gains 2.68 eV with its self-interaction avoided. So it may belong or pass to the host, and those charges may not be stable. Each charge's spin was chosen at a k-point that splits degenerate levels, and in PBEsol unless another came close there, so a higher one may be the true one. Only the nearest neighbours are listed, so longer bonds may be left out. HSE06 often makes so wide a gap too narrow, by a few tenths of an eV or, in the widest, by over 2 eV, so levels may lie further from one edge or both than is given, and one just inside the true gap may be missed. The edges' error also passes into the formation energies of charged states, and of those with a shallow or localised carrier."]}, "run_times": {"this_property": ["Our DFT code, r²SCAN single point (6 atoms, 108 k-points): 2 s on 4 vCPUs (AMD EPYC 9R45).", "Our DFT code, HSE06 single point with band energies (6 atoms, 64 k-points, bands at 7 k-points): 46 s on 16 vCPUs (AMD EPYC).", "Our DFT code, r²SCAN single point with band energies (6 atoms, 243 k-points, bands at 4 k-points): 5 s on 4 vCPUs (AMD EPYC 9R45).", "Our DFT code, r²SCAN DFPT Γ-point phonons, permittivity and Born charges with their ground state (6 atoms, 108 k-points, further k-points of its own for the field's response): 23 s on 4 vCPUs (Intel Xeon 6975P-C).", "pydefect, finite-size charge corrections, 29 runs: 2 to 4 s each on 4 vCPUs (AMD EPYC), summing to 83 s.", "Its runs, timed or not, include those on the perfect crystal, and any on an element, but not those behind its hull of competing phases."]}}